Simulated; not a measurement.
{"formula": "Sc5BiSb4", "space_group": "Immm", "property": "band gap", "method": {"name": "HSE06, without phonons or spin–orbit coupling, but for the values that name the coupling", "program": "dft", "known_error": "In our tests HSE06 closed several narrow gaps, of up to 0.3 eV, and an optical one of 0.75 eV. A zero can also be false where the real crystal has a lower symmetry."}, "values": {"band_gap_eV": 0.0, "band_gap_with_spin_orbit_eV": 0.0}, "structure": {"cell": {"a": 4.162, "b": 5.887, "c": 20.79}, "sites": [["Sc", "2a", 0, 0, 0], ["Sc", "4i", 0, 0, 0.1994], ["Sc", "4i", 0, 0, 0.3973], ["Bi", "2d", 0.5, 0, 0.5], ["Sb", "4j", 0.5, 0, 0.0999], ["Sb", "4j", 0.5, 0, 0.2989]], "relaxed_in": "r²SCAN+rVV10", "starting_structure": "a calculated one from the Alexandria database"}, "ground_state": {"method": "r²SCAN+rVV10", "program": "dft", "energy_above_hull_meV_per_atom": 4, "band_gap_eV": 0.0, "band_gap_with_spin_orbit_eV": 0.0, "magnetic_order": "none"}, "notes_on_the_results": {"notes": ["When HSE06 is made self-consistent with spin–orbit coupling, there is still no gap."]}, "run_times": {"this_property": ["HSE06 single point with band energies (10 atoms, 64 k-points, bands at 2 k-points): 26 s on 16 vCPUs (AMD EPYC).", "r²SCAN+SOC single point with band energies (10 atoms, 120 k-points, with a search for the band edges over many further k-points): 38 s on 16 vCPUs (AMD EPYC).", "HSE06+SOC single point with band energies (10 atoms, 64 k-points, bands at 2 k-points): 2.6 min on 32 vCPUs (AMD EPYC).", "r²SCAN single point, 2 runs (10 atoms): 9 s (40 k-points) and 25 s (336 k-points) on 4 vCPUs (AMD EPYC).", "r²SCAN single point with band energies (10 atoms, 240 k-points, bands at 185 k-points): 15 s on 16 vCPUs (AMD EPYC).", "Together these used 1.8 vCPU-hours."]}}